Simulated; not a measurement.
{"formula": "Bi2TeSe2", "space_group": "R3m", "property": "Pockels effect", "method": {"name": "r²SCAN perturbation theory for χ⁽²⁾, the Raman tensors and the Born charges, and r²SCAN+rVV10 finite displacements for the vibrations at Γ, in a clamped cell at 0 K and at low optical frequency", "program": "The DFT code, with our own scripts for combining those by Veithen, Gonze and Ghosez's formula", "known_error": "The error of these figures isn't known, since our tests against measurement counted no such run."}, "notes": ["If spin–orbit coupling, which this response leaves out, makes the real gap narrower than r²SCAN's is without it, the electrons' response is probably larger, and if it closes or inverts the gap these values don't hold.", "Where a cation has a lone pair, as Pb, Bi and Sn can, r²SCAN can greatly overstate the polar distortion, as it did in PbTiO₃ and Sn₂P₂S₆.", "The remaining notes are on the crystal's structure and ground state.", "The ground state's two gaps alone don't show whether spin–orbit coupling has inverted the bands.", "Without spin–orbit coupling, the gap in r²SCAN+rVV10 of a compound of Pb, Bi or Po can be far wider than the real one, as it is in PbTe and Bi₂Te₃.", "With spin–orbit coupling a gap in r²SCAN+rVV10 is usually too narrow, unless the bands are inverted, so it needn't be nearer the real one than the gap without."], "caution": "Some of these results are doubtful; see the notes after them.", "values": {"largest_r_pm_per_V": null, "largest_n3r_pm_per_V": null, "largest_n3r_over_the_permittivity_along_the_field_pm_per_V": null}, "structure": {"cell": {"a": 4.223, "c": 30.063}, "sites": [["Bi", "3a", 0, 0, 0], ["Bi", "3a", 0, 0, 0.2074], ["Te", "3a", 0, 0, 0.3927], ["Se", "3a", 0, 0, 0.6028], ["Se", "3a", 0, 0, 0.8235]], "relaxed_in": "r²SCAN+rVV10", "starting_structure": "a calculated one from the Materials Project"}, "ground_state": {"method": "r²SCAN+rVV10", "program": "dft", "energy_above_hull_meV_per_atom": 1, "magnetic_order": "none"}, "notes_on_the_results": {"notes": ["This run failed a check, so its figures are only in these notes, as calculated, and aren't given as values. In r²SCAN+rVV10 the least direct gap is only 0.63 eV, under our limit of 0.7 eV, below which a response of third order depends strongly on the gap, and may not be converged.", "The electrons' response keeps r²SCAN's own gap, which is about 0.7 eV on its k-mesh, though a mesh can miss the band edges. The cell is clamped, as above its acoustic resonances, so the part that a piezoelectric strain adds is left out.", "r in pm/V, with its electrons' and its ions' parts in brackets, and x along a and z along c: r₃₃ = −5.74 (−1.65, −4.09), r₅₁ = −3.01 (−2.46, −0.55), r₁₃ = −1.15 (−1.56, +0.41), r₂₂ = −1.02 (−2.76, +1.74), and symmetry gives the rest.", "The largest coefficient for any polarisation of the light and direction of the field is 5.74 pm/V, for light polarised along c and a field along c. The clamped permittivity along that field is 16.9.", "Of that coefficient, taken as positive, the electrons give +1.65 pm/V and the ions +4.09. The ions' largest parts come from the vibrations at 67 cm⁻¹ (+2.81 pm/V, with its kinetic energy 61% on Bi, 22% on Te and 17% on Se), 169 cm⁻¹ (+0.82 pm/V, with 54% on Se, 33% on Bi and 13% on Te) and 142 cm⁻¹ (+0.78 pm/V, with 87% on Se).", "The electrons' refractive index n at low frequency is 4.528 for light polarised across c and 3.602 along it. A field E changes the refractive index n by −n³rE/2.", "The product n³r reaches 316 pm/V, for light polarised at θ = 52° from z and φ = −30° from x, and a field at θ = 51° from z and φ = −30° from x. There n is 4.100 and r is 4.58 pm/V, of which the electrons give +4.19 pm/V and the ions +0.39. The ions' largest parts come from the vibrations at 75 cm⁻¹ (−1.85 pm/V, with its kinetic energy 56% on Se and 36% on Bi) and 67 cm⁻¹ (+0.76 pm/V, with 61% on Bi, 22% on Te and 17% on Se).", "The ratio of n³r to the clamped permittivity along the field reaches 15.8 pm/V, for about the same light and field as r.", "The remaining notes are on the crystal's structure and ground state.", "Learned potentials relaxed some other structures of this formula and put them higher, and DFT didn't calculate them, so one may still be lower."]}, "run_times": {"this_property": ["r²SCAN DFPT Raman tensors and χ⁽²⁾ with their ground state (5 atoms, 6×6×6 k-mesh, 16×16×16 k-mesh for the density and further k-points of its own for the field's response): 4.9 min on 16 vCPUs (AMD EPYC).", "r²SCAN+rVV10 finite-difference Γ-point phonons with their ground state (5 atoms, 338 k-points): 52 s on 16 vCPUs (AMD EPYC).", "r²SCAN DFPT permittivity and Born charges with their ground state (5 atoms, 338 k-points, further k-points of its own for the field's response): 55 s on 16 vCPUs (AMD EPYC).", "Together these used 1.8 vCPU-hours."]}}